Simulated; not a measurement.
{"formula": "LiBr", "space_group": "Fm-3m", "property": "an insulator's gap by self-consistent GW, the same whatever the starting functional", "method": {"name": "QSGW, starting from the crystal as relaxed in r²SCAN", "program": "VASP 6.6.1; our DFT code", "as_run": ["QSGW, by VASP on top of our DFT code's G₀W₀, on the structure that r²SCAN relaxed in our DFT code, without spin–orbit coupling or phonons. Starting from HSE06, the levels and orbitals are iterated in both G and the screening."], "by_quantity": ["band gap, least direct gap: QSGW"], "in_general": "Quasiparticle self-consistent GW iterates the levels and orbitals until they reproduce themselves, so it doesn't depend on the starting functional. Its screening lacks the attraction between electrons and holes and is too weak, so its gaps were 0.55 eV wider than measured ones on average over 154 crystals (Großmann and colleagues, 2025). Spin–orbit coupling and phonons, which both narrow gaps, are left out. Our DFT code calculates the first step and VASP the further cycles. Our own scripts extrapolate the first step in plane waves and k-points, add the cycles' change, corrected for their coarse mesh, and interpolate onto denser bands."}, "notes": ["QSGW, by VASP on top of our DFT code's G₀W₀, on the structure that r²SCAN relaxed in our DFT code, without spin–orbit coupling or phonons. Starting from HSE06, the levels and orbitals are iterated in both G and the screening."], "caution": "Some of these results are doubtful; see the notes after them.", "values": {"band_gap_by_QSGW_in_eV": 8.65, "least_direct_gap_by_QSGW_in_eV": 8.65}, "structure": {"cell": {"a": 5.481}, "sites": [["Li", "4a", 0, 0, 0], ["Br", "4b", 0.5, 0.5, 0.5]], "relaxed_in": "r²SCAN", "starting_structure": "a measured one from the Crystallography Open Database"}, "notes_on_the_results": {"notes": ["Band gap by QSGW: 8.65 eV, direct, at Γ. Other k-points, in another valley or along a flat band, lie so near an edge in energy that whether the gap is direct is too close to tell.", "Between the two edge states HSE06 gives a gap of 6.21 eV, one step of GW from it gives 7.89 and QSGW gives 8.65."], "on_the_method": {"caveats": ["The numerical error is about ±0.10 eV, its largest part from the first step's extrapolations."], "uncertainty_of_the_calculation": {"band gap": "0.1 eV"}}}, "run_times": {"this_calculation": ["Our DFT code, G₀W₀@HSE06 quasiparticle energies with their ground state, 2 runs (2 atoms, 98 bands, 100 eV screening cutoff): 9 s (4×4×4 k-mesh) and 16 s (128 k-points) on 4 vCPUs (Intel Xeon).", "Our DFT code, G₀W₀@r²SCAN quasiparticle energies with their ground state, 4 runs (2 atoms, 2×2×2 k-mesh): from 3 s (98 bands, 100 eV screening cutoff) to 74 s (1,383 bands, 600 eV screening cutoff) on 4 vCPUs (Intel Xeon), summing to 1.9 min.", "Our DFT code, r²SCAN single point with band energies (2 atoms, 6×6×6 k-mesh, bands at 9 k-points): 1 s on 4 vCPUs (Intel Xeon)."]}}